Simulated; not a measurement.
{"formula": "Ga2Te3", "space_group": "Imm2", "property": "band gap", "method": {"name": "HSE06, without phonons or spin–orbit coupling, but for the values that name the coupling", "program": "dft"}, "notes": ["HSE06's band edges were sought on its k-mesh, at points where the ground state's bands lie at or near their edges, and where its own levels pointed to a narrower gap. So a place that symmetry doesn't fix is usually taken from those bands, and is only rough.", "The change that spin–orbit coupling makes to the gap is from HSE06 made self-consistent with it.", "Coordinates of k are in the reciprocal axes of the conventional cell."], "values": {"band_gap_eV": 0.95, "gap_type": "indirect", "valence_top_at": "zone-boundary point k = (0, 1, 0)", "conduction_bottom_at": "near k = (0, 1, 0.35)", "least_direct_gap_eV": 1.18, "least_direct_gap_at": "zone-boundary point k = (0, 1, 0)", "band_gap_with_spin_orbit_eV": 0.93, "least_direct_gap_with_spin_orbit_eV": 1.06}, "measured": ["Measured on Ga2Te3 (F-43m): band gap 1.1 eV (298 K).", "Measured on Ga2Te3 (defect zincblende, F-43m): band gap 1.35 eV."], "structure": {"cell": {"a": 4.155, "b": 12.533, "c": 6.013}, "sites": [["Ga", "4d", 0, 0.1613, 0], ["Te", "2a", 0, 0, 0.2603], ["Te", "4d", 0, 0.3439, 0.2208]], "relaxed_in": "r²SCAN+rVV10", "starting_structure": "a calculated one from the Materials Project"}, "ground_state": {"method": "r²SCAN+rVV10", "program": "dft", "energy_above_hull_meV_per_atom": 11, "band_gap_eV": 0.52, "band_gap_with_spin_orbit_eV": 0.54, "magnetic_order": "none"}, "notes_on_the_results": {"notes": ["The remaining notes are on the crystal's structure and ground state.", "The crystal lies 11 meV per atom above another structure of this formula, one from the Materials Project in space group Cc."], "on_the_method": {"known_error": "In our tests on 27 semiconductors to which it gave under 1 eV, HSE06 missed the measured gap by 0.2 eV on average."}}, "run_times": {"this_property": ["HSE06 single point with band energies, 2 runs (5 atoms): 17 s (32 k-points, bands at 3 k-points) and 32 s (135 k-points, bands at 6 k-points) on 16 vCPUs (AMD EPYC).", "HSE06+SOC single point with band energies (5 atoms, 32 k-points, bands at 3 k-points): 96 s on 16 vCPUs (AMD EPYC).", "Together these used 39 vCPU-minutes."]}}